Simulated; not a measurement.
{"formula": "La2MgS4", "space_group": "Pnma", "property": "Bader charges", "method": {"name": "r²SCAN+rVV10, with Bader's analysis of the density", "program": "our DFT code", "known_error": "In our tests on over 100 crystals, our DFT code's and VASP's mean charges of an element differed by 0.01 e in the median, and by about 0.3 e at most, in perchlorates, where our DFT code's match a calculation with all the electrons."}, "notes": ["A Bader charge is not an oxidation state: in a salt it's usually smaller, and in an alloy it also counts how the atoms share the space.", "Our own script averages the atoms' charges, and gives any maximum of the density on a bond between two like atoms of a non-metal or metalloid to those atoms.", "The remaining notes are on the crystal's structure and ground state.", "The gap in r²SCAN+rVV10 is typically 20 to 30% too narrow, by our tests."], "structure": {"cell": {"a": 14.031, "b": 8.392, "c": 6.666}, "sites": [["La", "4a", 0, 0, 0], ["La", "4c", 0.2261, 0.25, 0.4835], ["Mg", "4c", 0.4014, 0.25, 0.9177], ["S", "4c", 0.062, 0.25, 0.7369], ["S", "4c", 0.4094, 0.25, 0.277], ["S", "8d", 0.1714, 0.5226, 0.2419]], "relaxed_in": "r²SCAN+rVV10", "starting_structure": "a calculated one from the Materials Project"}, "values": {"mean_charges_e": {"La": 1.97, "Mg": 1.68, "S": -1.41}, "mean_basin_volumes_Å3": {"La": 21.7, "Mg": 6.4, "S": 36.6}}, "ground_state": {"method": "r²SCAN+rVV10", "program": "our DFT code", "energy_above_hull_meV_per_atom": 102, "magnetic_order": "none"}, "notes_on_the_results": {"notes": ["The remaining notes are on the crystal's structure and ground state.", "Another structure of this formula, one from the Materials Project in space group Pca2_1, lies 22 meV per atom below the crystal."]}, "run_times": {"this_property": ["Our DFT code, r²SCAN+rVV10 single point with Bader charges (28 atoms, 48 k-points): 25 s on 16 vCPUs (AMD EPYC)."]}}